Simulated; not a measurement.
{"formula": "Tl5Br2Cl3", "space_group": "C2/m", "property": "electric field gradients and quadrupole couplings", "method": {"name": "r²SCAN+rVV10", "program": "dft", "known_error": "In our tests on 74 crystals, 83 quadrupole couplings of various elements lay typically 10% from the measured ones, and within 25% four times in five, though small ones can be far off."}, "notes": ["The gradients are for atoms at rest. Vzz is the tensor's principal value of largest size. A coupling is the size of eQVzz/h, for the isotope's tabulated quadrupole moment Q (Stone, IAEA, INDC(NDS)-0833, 2021). A site's number counts its element's sites in the structure's order.", "Spin–orbit coupling is left out, which can move the gradients at and beside Tl. In our tests it moved some heavy elements' by next to nothing, and Bi's in Bi₂Se₃ by over half.", "We haven't compared a gradient at Tl1, Tl2 and Tl3 with measurement, so the known error doesn't cover it.", "The remaining notes are on the crystal's structure and ground state.", "Without spin–orbit coupling, the gap in r²SCAN+rVV10 of a halide of Tl or Pb is typically about 10% too narrow.", "With spin–orbit coupling a gap in r²SCAN+rVV10 is usually too narrow, so it needn't be nearer the real one than the gap without."], "values": {"sites": {"Tl1": {"Vzz_1e21_V_per_m2": -4.56, "asymmetry": 0.2}, "Tl2": {"Vzz_1e21_V_per_m2": -2.14, "asymmetry": 0.5}, "Tl3": {"Vzz_1e21_V_per_m2": -2.88, "asymmetry": 0.26}, "Br": {"Vzz_1e21_V_per_m2": -2.15, "asymmetry": 0.32, "isotope": "79Br", "quadrupole_coupling_size_MHz": 16.0, "highest_NQR_line_MHz": 8.16}, "Cl1": {"Vzz_1e21_V_per_m2": 0.94, "asymmetry": 0.57, "Vzz_axis": "at 47° to its shortest bond (to Tl)", "isotope": "35Cl", "quadrupole_coupling_size_MHz": 1.86, "highest_NQR_line_MHz": 0.977}, "Cl2": {"Vzz_1e21_V_per_m2": -1.59, "asymmetry": 0.51, "Vzz_axis": "along b", "isotope": "35Cl", "quadrupole_coupling_size_MHz": 3.14, "highest_NQR_line_MHz": 1.64}}}, "structure": {"cell": {"a": 16.414, "b": 4.39, "c": 11.535, "beta": 126.65}, "sites": [["Tl", "2a", 0, 0, 0], ["Tl", "4i", 0.0996, 0, 0.4222], ["Tl", "4i", 0.2872, 0, 0.1992], ["Br", "4i", 0.3498, 0, 0.7404], ["Cl", "2d", 0, 0.5, 0.5], ["Cl", "4i", 0.1156, 0, 0.8617]], "relaxed_in": "r²SCAN+rVV10", "starting_structure": "a calculated one from the Alexandria database"}, "ground_state": {"method": "r²SCAN+rVV10", "program": "dft", "energy_above_hull_meV_per_atom": 47, "magnetic_order": "none"}, "notes_on_the_results": {"notes": ["By Löwdin's projections, Cl1's p orbital along the axis of Vzz holds 1.79 electrons, and the two across it 1.82 each on average; Cl2's p orbital along the axis of Vzz holds 1.84 electrons, and the two across it 1.79 each on average. These counts move charge from anions to cations, so they compare only between sites with like neighbours, and to about 0.03 electron. In our tests an imbalance of under 0.2 electron followed the gradient poorly."]}, "run_times": {"this_property": ["r²SCAN+rVV10 single point with electric field gradients (10 atoms, 135 k-points): 10 s on 16 vCPUs (Intel Xeon).", "r²SCAN+rVV10 single point (10 atoms, 135 k-points): 13 s on 16 vCPUs (Intel Xeon).", "Together these used 6.1 vCPU-minutes."]}}